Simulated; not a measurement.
{"formula": "NaNd2OsO6", "space_group": "P2_1/c", "property": "lattice thermal conductivity", "of": {"temperature_K": 300}, "method": {"name": "the phonons' Boltzmann equation with three-phonon, four-phonon and isotope scattering but none by spins, and wave-like tunnelling between branches, on forces from r²SCAN", "program": "Our DFT code, phono3py 4.13 and FourPhonon 1.3, with our own scripts for the force constants", "known_error": "In our test of r²SCAN near 300 K on 44 crystals that are bonded in three dimensions, it lay typically 13% above single crystals' measured values and 50% above polycrystals', and one in ten was off by a factor of 2. None of those was a metal or a magnet, or held hydrogen."}, "notes": ["The conductivity is a mean over directions, for the perfect lattice as it is at 0 K, whether or not that survives to this temperature.", "The force constants were fitted to the forces in 70 randomly displaced supercells, with Born charges found by perturbation theory in our DFT code with PBEsol+U, on the crystal as relaxed in that, with a U of 2.5 eV on Os.", "The forces are those of the antiferromagnetic state that was calculated, at 0 K. Heat that the spins carry is left out, and so is their scattering of phonons. That scattering would lower the lattice's part, above all where the spins are disordered. In our test at 300 K, MnF₂, MnO and MnTe, and NiO and Fe₂O₃ with a U, came out at 0.7 to 1.4 times their measured conductivities, but Cr₂O₃ at 3.4 times.", "The strongest bonds set the cubic forces' share, which says little of a loosely held atom.", "The carriers' medians are weighted by the heat that each mode carries, and that of the free path needn't be the product of the other two. These medians follow whichever modes still carry the heat, so more scattering can raise them.", "Branches are counted from the lowest at each wavevector.", "The phonons' mesh has 315 wavevectors, and a listed mode's share of the heat is that of all its equivalent wavevectors together. The modes nearest Γ also stand for the longer waves that the mesh misses, so their shares, and those of the lowest frequencies, depend on the mesh.", "Tunnelling between branches is in the conductivity, and is left out of the shares of the heat and of the medians.", "The 4f levels of Nd, which scatter phonons and hold heat in a real crystal, are left out.", "The heat capacity and the diffusivity too are the vibrations' alone.", "Wavevectors q are in the reciprocal axes of the conventional cell.", "Our tests of these vibrations against measurement had no crystal with a partly filled 4f shell in the core.", "The values leave out spin–orbit coupling.", "The remaining notes are on the crystal's structure and ground state.", "Nd is calculated as trivalent, with its 4f electrons held in the core, so their moment and levels are left out. Its PAW file is pslibrary's, regenerated with an added f projector that was set by agreement with VASP.", "With spin–orbit coupling a gap in r²SCAN is usually too narrow, so it needn't be nearer the real one than the gap without.", "The ground state's values with spin–orbit coupling are our DFT code's without it, plus the changes that VASP finds in r²SCAN, since our DFT code can't add it with our PAW files that hold 4f electrons in the core.", "The magnetic orders were compared without spin–orbit coupling, which is strong on Os, and can change which is lowest.", "r²SCAN can choose the wrong magnetic order, or give one to a crystal that really has none."], "caution": "The crystal's structure or ground state is in some doubt; see the notes after the results.", "values": {"conductivity_W_per_m_K": 3.1, "conductivity_by_axis_W_per_m_K": {"a": 3.1, "b": 3.5, "c": 2.7}, "principal_conductivities_W_per_m_K": [2.7, 3.2, 3.5], "isotopically_pure_conductivity_W_per_m_K": 3.2, "conductivity_in_100_nm_grains_W_per_m_K": 2.3, "conductivity_by_axis_within_one_100_nm_grain_W_per_m_K": {"a": 2.2, "b": 2.5, "c": 2.0}, "frequency_below_which_heat_is_carried_in_100_nm_grains_cm-1": {"50%": 58, "90%": 168}, "percent_of_heat_by_the_lowest_three_branches_in_100_nm_grains": 69, "lattice_thermal_diffusivity_mm2_per_s": 1.2, "isochoric_heat_capacity_MJ_per_m3_K": 2.54, "heat_carriers": {"median_free_path_nm": 35, "median_speed_km_per_s": 2.5, "median_lifetime_ps": 12, "percent_of_heat_capacity_that_carries_half_the_heat": 0.48}, "frequency_below_which_heat_is_carried_cm-1": {"50%": 48, "90%": 130}, "percent_of_heat_by_frequency_cm-1": {"0 to 50": 51, "50 to 100": 34, "100 to 150": 6, "150 to 200": 2, "200 to 250": 1, "250 to 300": 1, "over 300": 5}, "percent_of_heat_by_branch": {"1": 24, "2": 26, "3": 28, "4": 4, "5": 2, "6": 1, "7 to 60": 16}, "modes_that_carry_the_most_heat": [{"branch": 3, "at": "q = (0, 1/7, 0)", "equivalent_wavevectors": 2, "frequency_cm-1": 42, "speed_km_per_s": 5.0, "lifetime_ps": 28, "percent_of_heat": 4.9}, {"branch": 3, "at": "q = (1/9, 0, −1/5)", "equivalent_wavevectors": 2, "frequency_cm-1": 37, "speed_km_per_s": 4.7, "lifetime_ps": 27, "percent_of_heat": 3.7}, {"branch": 3, "at": "q = (1/9, 1/7, −1/5)", "equivalent_wavevectors": 4, "frequency_cm-1": 58, "speed_km_per_s": 4.8, "lifetime_ps": 12, "percent_of_heat": 3.1}, {"branch": 3, "at": "q = (1/9, 0, 0)", "equivalent_wavevectors": 2, "frequency_cm-1": 40, "speed_km_per_s": 4.6, "lifetime_ps": 23, "percent_of_heat": 3.1}, {"branch": 3, "at": "q = (1/9, 1/7, 0)", "equivalent_wavevectors": 4, "frequency_cm-1": 58, "speed_km_per_s": 4.5, "lifetime_ps": 13, "percent_of_heat": 3.0}, {"branch": 3, "at": "q = (0, 1/7, 1/5)", "equivalent_wavevectors": 4, "frequency_cm-1": 60, "speed_km_per_s": 4.6, "lifetime_ps": 12, "percent_of_heat": 2.9}, {"branch": 2, "at": "q = (0, 1/7, 0)", "equivalent_wavevectors": 2, "frequency_cm-1": 25, "speed_km_per_s": 3.0, "lifetime_ps": 43, "percent_of_heat": 2.7}, {"branch": 1, "at": "q = (1/9, 0, 0)", "equivalent_wavevectors": 2, "frequency_cm-1": 23, "speed_km_per_s": 2.8, "lifetime_ps": 49, "percent_of_heat": 2.5}], "heat_capacity_weighted_anharmonic_linewidth_percent_of_frequency": 2.8, "cubic_forces_at_classical_thermal_displacements_percent_of_harmonic": 16, "four_phonon_percent_of_heat_carrying_phonons_scattering": 9, "tunnelling_percent_of_conductivity": 10}, "structure": {"cell": {"a": 5.52, "b": 5.935, "c": 9.6, "beta": 124.08}, "sites": [["Na", "2a", 0, 0, 0], ["Nd", "4e", 0.2259, 0.0716, 0.7471], ["Os", "2d", 0.5, 0, 0.5], ["O", "4e", 0.1564, 0.1742, 0.4486], ["O", "4e", 0.2678, 0.7189, 0.433], ["O", "4e", 0.3864, 0.0481, 0.2684]], "relaxed_in": "r²SCAN", "starting_structure": "a measured one from the Crystallography Open Database"}, "ground_state": {"method": "r²SCAN", "program": "our DFT code", "energy_above_hull_meV_per_atom": 0, "magnetic_order_without_4f_moments": "antiferromagnetic"}, "notes_on_the_results": {"notes": ["The direction of the lowest principal value lies 7° from c.", "The conductivity would be 9% higher without four-phonon scattering, and 1% lower in the relaxation-time approximation.", "Our own correction for the longest sound waves, which phono3py's mesh samples poorly, gives 17% of the conductivity.", "The grains' walls are taken to scatter every phonon. The conductivity in grains includes 0.32 W/(m K) of tunnelling, which was calculated again with the walls' scattering added to the modes' widths. The values by axis within one grain include tunnelling.", "Tunnelling isn't calculated again for the mean values without four-phonon scattering and with one isotope of each element, but is held at 0.32 W/(m K).", "By the fitted force constants, the lowest optical mode at Γ is 71 cm⁻¹, with 52% of its kinetic energy on Nd, 33% on Os and 14% on O; and the lowest mode of the waves that double the cell, at q = (0, 0, 1/2), is 53 cm⁻¹, moving the atoms mostly along a, with 49% of its kinetic energy on Nd, 32% on Os and 16% on O. A mode can be low because its atoms are heavy, so these shares needn't show which atom is held most loosely.", "A separate calculation of its harmonic spectrum, by frozen waves, found no imaginary mode at its own wavevectors.", "The remaining notes are on the crystal's structure and ground state.", "The ground state's band edges weren't searched for again with spin–orbit coupling, so its gap with that may be too wide.", "Without a U, the gap in r²SCAN of a compound with moments on an open d shell can be several times too narrow."]}, "run_times": {"this_property": ["Drawing of randomly displaced supercells: 2 s on 4 vCPUs (AMD EPYC).", "Our DFT code, r²SCAN single point, 74 runs (spin-polarised): from 16 s (60 atoms, 2×2×2 k-mesh) to 76 s (100 atoms, 2×2×2 k-mesh) on 16 vCPUs, summing to 45 min.", "Our DFT code, PBEsol+U single point (20 atoms, 36 k-points, spin-polarised): 33 s on 4 vCPUs (AMD EPYC).", "Our DFT code, PBEsol+U single point (20 atoms, 160 k-points, spin-polarised): 35 s on 16 vCPUs (AMD EPYC).", "Our DFT code, PBEsol+U relaxation (20 atoms, 36 k-points, spin-polarised, 7 steps): 49 s on 16 vCPUs (AMD EPYC).", "Our DFT code, PBEsol+U single point with band energies, 2 runs (20 atoms, 160 k-points, spin-polarised): 37 s (bands at 51 k-points) and 52 s (bands at 147 k-points) on 16 vCPUs (AMD EPYC).", "Our DFT code, PBEsol+U DFPT permittivity and Born charges with their ground state (20 atoms, 60 k-points, 144-point k-mesh for the field's response in a reduced basis, spin-polarised): 5.1 min on 16 vCPUs (AMD EPYC).", "phono3py and FourPhonon, phonon Boltzmann transport with three-phonon scattering and randomly sampled four-phonon processes, after a fit of force constants to given forces (20 atoms, 315 three-phonon q-points): 5.3 min on 16 vCPUs (AMD EPYC).", "Together these used 16 vCPU-hours."]}}